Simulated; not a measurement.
{"formula": "RbPuGe2Cl8", "space_group": "P-1", "property": "electric field gradients and quadrupole couplings", "method": {"name": "r²SCAN+U (U = 1 eV on Pu)", "program": "dft", "known_error": "In our tests on 74 crystals, none a known magnet or with a U, 83 quadrupole couplings lay typically 10% from the measured ones, but small ones can be far off, and in four salts with nearly degenerate d orbitals Fe's Mössbauer splittings were mostly 1.6 to 3 times too large."}, "notes": ["The gradients are for atoms at rest. Vzz is the tensor's principal value of largest size. A coupling is the size of eQVzz/h, for the isotope's tabulated quadrupole moment Q (Stone, IAEA, INDC(NDS)-0833, 2021). A site's number counts its element's sites in the structure's order.", "Spin–orbit coupling is left out, which can move the gradients at and beside Pu. In our tests it moved some heavy elements' by next to nothing, and Bi's in Bi₂Se₃ by over half.", "The gradients are those of the magnetic state, whose order, uneven filling of the orbitals or slight distortion can give a site a gradient or an asymmetry that the structure's symmetry forbids. Where it makes a site's atoms differ, the largest is given. An NQR line leaves out the hyperfine field of that order, which would split it.", "The remaining notes are on the crystal's structure and ground state.", "With spin–orbit coupling a gap in r²SCAN+U is usually too narrow, so it needn't be nearer the real one than the gap without.", "r²SCAN+U can choose the wrong magnetic order, or give one to a crystal that really has none."], "caution": "Some of these results are doubtful; see the notes after them.", "structure": {"cell": {"a": 6.086, "b": 6.897, "c": 9.35, "alpha": 84, "beta": 88.82, "gamma": 87.02}, "sites": [["Rb", "1a", 0, 0, 0], ["Pu", "1b", 0, 0, 0.5], ["Ge", "2i", 0.4796, 0.4624, 0.2642], ["Cl", "2i", 0.2248, 0.8219, 0.2976], ["Cl", "2i", 0.2532, 0.3326, 0.4615], ["Cl", "2i", 0.2813, 0.862, 0.7185], ["Cl", "2i", 0.2595, 0.3828, 0.0882]], "relaxed_in": "r²SCAN+U (U = 1 eV on Pu)", "starting_structure": "a calculated one from the Alexandria database"}, "values": {"sites": {"Rb": {"Vzz_1e21_V_per_m2": -4.25, "asymmetry": 0.3, "isotope": "87Rb", "quadrupole_coupling_size_MHz": 13.7, "highest_NQR_line_MHz": 6.96}, "Pu": {"Vzz_1e21_V_per_m2": null}, "Ge": {"Vzz_1e21_V_per_m2": -12.9, "asymmetry": 0.51, "isotope": "73Ge", "quadrupole_coupling_size_MHz": 61.1, "highest_NQR_line_MHz": 9.96}, "Cl1": {"Vzz_1e21_V_per_m2": 6.26, "asymmetry": 0.44, "Vzz_axis": "at 19° to its shortest bond (to Pu)", "isotope": "35Cl", "quadrupole_coupling_size_MHz": 12.4, "highest_NQR_line_MHz": 6.38}, "Cl2": {"Vzz_1e21_V_per_m2": 13.6, "asymmetry": 0.32, "Vzz_axis": "towards a neighbouring Ge", "isotope": "35Cl", "quadrupole_coupling_size_MHz": 26.8, "highest_NQR_line_MHz": 13.6}, "Cl3": {"Vzz_1e21_V_per_m2": 8.99, "asymmetry": 0.56, "Vzz_axis": "at 14° to its shortest bond (to Ge)", "isotope": "35Cl", "quadrupole_coupling_size_MHz": 17.8, "highest_NQR_line_MHz": 9.33}, "Cl4": {"Vzz_1e21_V_per_m2": 15.3, "asymmetry": 0.08, "Vzz_axis": "towards a neighbouring Ge", "isotope": "35Cl", "quadrupole_coupling_size_MHz": 30.1, "highest_NQR_line_MHz": 15.1}}}, "ground_state": {"method": "r²SCAN+U", "program": "dft", "energy_above_hull_meV_per_atom": 67, "magnetic_order": "ferromagnetic", "kind_of_order_is_decided_in_this_method": false}, "notes_on_the_results": {"notes": ["In 10²¹ V/m², Vzz comes out as −23.7 (asymmetry 0.87) at Pu. That isn't given as a value, since the f shell may be partly filled, and this calculation can't be relied on for which of its orbitals are filled.", "By Löwdin's projections, Cl2's p orbital along the axis of Vzz holds 1.61 electrons, and the two across it 1.88 each on average; Cl3's p orbital along the axis of Vzz holds 1.68 electrons, and the two across it 1.87 each on average; Cl4's p orbital along the axis of Vzz holds 1.61 electrons, and the two across it 1.92 each on average. These counts move charge from anions to cations, so they compare only between sites with like neighbours, and to about 0.03 electron. In our tests such counts followed large changes of a gradient, but not always those of about 10%.", "Where the asymmetry is near 1, Vzz's sign and axis say little.", "The remaining notes are on the crystal's structure and ground state.", "The ground state's moments on plutonium are the spins alone, without the orbital moments that spin–orbit coupling brings. The real moments on plutonium, and their order, may be quite different, or they may vanish.", "The magnetic order is undecided, since the lowest states are too close to rank with confidence.", "The electrons with a U may settle in several states, and this is the lowest that a search found in this cell."]}, "run_times": {"this_property": ["r²SCAN+U single point with electric field gradients (12 atoms, 96 k-points, spin-polarised): 56 s on 16 vCPUs (Intel Xeon).", "r²SCAN+U single point (12 atoms, 96 k-points, spin-polarised): 62 s on 16 vCPUs (Intel Xeon).", "Together these used 31 vCPU-minutes."]}}